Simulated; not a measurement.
{"formula": "FeF3·9H2O", "space_group": "R3", "property": "magnetic ground state among collinear orders", "method": {"name": "r²SCAN+U+rVV10 (U = 2.5 eV on Fe)", "program": "dft", "known_error": "On oxides and halides with a U in our tests, it told rightly whether a magnet has a net moment or is an antiferromagnet in 158 of 184, missed measured ordered moments by 0.3 μB on average, and gave an order to 10 of 11 that really have none. Its competing phases and elements may have used any of our builds. Put on one zero, their energies agreed within 0.13 meV per atom in nine of ten, but about one magnetic run in fifty ended in another state."}, "notes": ["The moments are spins alone, and a site's is that within a sphere whose radius is about 0.4 of its atom's shortest bond.", "A label such as O1 counts that element's sites, in the structure's order.", "In our tests on oxides, the gap in r²SCAN with a U missed measured ones by 0.5 eV on average, and was about as often too wide as too narrow."], "caution": "Some of these results are doubtful; see the notes after them.", "structure": {"cell": {"a": 10.729, "c": 8.208}, "sites": [["Fe", "3a", 0, 0, -0.0005], ["O", "9b", 0.0024, 0.1544, 0.1392], ["O", "9b", 0.1566, 0.1526, 0.8642], ["O", "9b", 0.1859, 0.4287, 0.1033], ["H", "9b", 0.0013, 0.1874, 0.4982], ["H", "9b", 0.042, 0.8513, 0.7563], ["H", "9b", 0.075, 0.4831, 0.7893], ["H", "9b", 0.1494, 0.7424, 0.5536], ["H", "9b", 0.1778, 0.7197, 0.1543], ["H", "9b", 0.1834, 0.0414, 0.2494], ["F", "9b", 0.0858, 0.5711, 0.2491]], "relaxed_in": "r²SCAN+U+rVV10 (U = 2.5 eV on Fe)", "starting_structure": "a guess, made by putting other elements into another crystal's structure, and relaxing or resizing it with learned potentials"}, "values": {"magnetic_order": "ferromagnetic", "kind_of_order_is_decided_in_this_method": false, "net_moment_μB_per_formula_unit": 5.0, "magnetisation_T": 0.21, "site_moments_μB": {"Fe": 4.11, "O1": 0.04, "O2": 0.04}, "list_of_orders": [{"order": "spins opposed in all of the Fe–Fe pairs at 6.77 Å", "energy_meV_per_magnetic_atom": -0.1}, {"order": "spins opposed in 2/3 of the Fe–Fe pairs at 6.77 Å", "energy_meV_per_magnetic_atom": -0.1}, {"order": "spins opposed in 1/3 of the Fe–Fe pairs at 6.77 Å", "energy_meV_per_magnetic_atom": 0.0}, {"order": "parallel spins", "energy_meV_per_magnetic_atom": 0}]}, "ground_state": {"method": "r²SCAN+U+rVV10", "program": "dft", "energy_above_hull_meV_per_atom": 7}, "notes_on_the_results": {"notes": ["By their coarse meshes of k-points, the list's energies can be several meV off.", "The lowest orders that were compared lie within 1 meV per magnetic atom of each other, so in this method the crystal would order only below about 10 K, if at all, unless other pairs of spins couple more strongly.", "The magnetic order is undecided, since the lowest states are too close to rank with confidence. One of them has opposed spins and no net moment, and the values are for another.", "No state is clearly lower than this one, of those found from five collinear starts. The list's distances and energies, per Fe, are from rougher runs with fewer k-points, on the structure relaxed from parallel spins. With the full k-points, and relaxed only where that promised a gain, the best other state lies 0.1 meV per Fe lower. That is so slight that parallel spins are shown by convention. The gap depends on the order: in r²SCAN+U+rVV10 and on the same k-points, another state, with opposed spins and no net moment, has a gap that is 0.09 eV wider. The list leaves out the state without moments, which lies at +3048."]}}